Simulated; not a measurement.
{"formula": "Ca2YZn9", "space_group": "R-3m", "property": "optical response and colour of a metal", "method": {"name": "r²SCAN", "program": "dft", "known_error": "In our tests on 21 metals, its reflectance near 633 nm missed the measured one by 4 percentage points in the median, but by 19 to 28 in copper, TiN and AuAl₂, and in an earlier test by 38 in VN."}, "notes": ["The spectrum is that of independent particles, without local fields or spin–orbit coupling. The free electrons' damping isn't calculated, but taken as 0.1 eV. The transitions between bands are smeared by 0.1 eV, and their lifetimes, which would smooth peaks and dips, are left out.", "A reflectance is a flat surface's at normal incidence, and the colour is that of its mirror reflection in daylight. They and ε are means over polarisations. The film is free-standing and has that mean ε, and the sunlight is AM1.5G. The sphere is far smaller than the wavelength, and a value for a range is a mean over photon energy.", "The lowest plasmon is taken as the first energy at which ε₁ rises through zero with an ε₂ under 2, or under 5 if that zero is sharp. The strongest peak of energy loss can lie far higher. Over 8 eV ε₁ often grazes zero, so the plasmon can be many eV wide, and another zero could have counted. Its energy hasn't been tested against measurement."], "structure": {"cell": {"a": 5.391, "c": 25.664}, "sites": [["Ca", "6c", 0, 0, 0.1424], ["Y", "3a", 0, 0, 0], ["Zn", "3b", 0, 0, 0.5], ["Zn", "6c", 0, 0, 0.3345], ["Zn", "18h", 0.1646, 0.8354, 0.2522]], "relaxed_in": "r²SCAN", "starting_structure": "a calculated one from the Alexandria database"}, "values": {"unscreened_plasma_energy_of_free_electrons_eV": 4.84, "least_unscreened_plasma_energy_over_polarisations_eV": 4.59, "polarisation_of_plasmon_and_onset": "none, as they are those of the mean ε", "lowest_plasmon_eV": 12.3, "interband_onset_eV": null, "reflectance_percent": {"450 nm": 50, "550 nm": 71, "633 nm": 74, "650 nm": 74}, "permittivity_at_633_nm": {"ε1": -17, "ε2": 17}, "interband_ε2": {"0.5 eV": 80, "0.75 eV": 41, "1 eV": 41, "1.25 eV": 41, "1.5 eV": 29, "2 eV": 15, "3 eV": 10, "5 eV": 6.7}, "plasmonic_quality_−ε1/ε2_at_633_nm": 1.0, "colour_CIELAB": {"L*": 87, "a*": -2, "b*": 17, "C*": 17}, "sunlight_absorbed_by_an_opaque_piece_percent": 31, "daylight_through_a_10_nm_film_percent": 32, "width_of_hyperbolic_range_eV": 0.0, "absorption_of_a_small_sphere_in_water_um2_per_um3": {"400 to 700 nm": 21, "700 to 1350 nm": 3.7}, "mean_interband_ε2_from_800_to_2500_nm": 42}, "ground_state": {"method": "r²SCAN", "program": "dft", "energy_above_hull_meV_per_atom": 24, "magnetic_order": "none"}, "notes_on_the_results": {"notes": ["The free electrons' plasma energy is 4.84 eV (5.0 across c and 4.6 along c). With the transitions between bands, the lowest plasmon lies at 12.30 eV, where the mean ε₁ rises through zero and ε₂, with the free electrons' part, is 0.59.", "Up to 8 eV, the mean ε₂ of the transitions between bands has a local peak of 10 at 3.2 eV. It is already over 1 at 0.3 eV, the lowest energy that is looked at, so no onset is given. A clear window, in which it stays under 1 just above the plasmon, is looked for only where the plasmon lies under 5 eV.", "At 633 nm, depending on the polarisation, it reflects 72% across c and 78% along c, a contrast of 6 points.", "Between 0.5 and 5 eV, a small sphere of it in water absorbs with its most prominent peak at 2.57 eV, where its cross-section for each volume is 34 μm² per μm³ and ε is −4.1 + 6.3i for the polarisation that absorbs most. By 5 eV that cross-section has risen further, to 79. The sphere's plasmon needs ε₁ near −3.5 and a small ε₂."]}, "run_times": {"this_property": ["r²SCAN single point with independent-particle optics (12 atoms, 256 k-points, 152 bands, k·p interpolation between the k-points): 2.5 min on 4 vCPUs (AMD EPYC)."]}}